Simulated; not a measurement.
{"property": "XPS core-level shifts at a defect", "host": "silicon", "formula": "Si", "space_group": "Fd-3m", "defect": "an interstitial Ge", "symbol": "Ge_i(+2)", "charge": 2, "series": ["Core-level shifts of Ge in silicon", "Core-level shifts of the host's atoms around an interstitial guest in silicon"], "method": "Every value is calculated by DFT, and not measured, in the plane-wave PAW program VASP 6.6.1. The cell has 216 sites, on a lattice from r²SCAN in our DFT code, with one mean-value k-point, a cutoff of 410 eV, a finer grid for the density than usual and the PAW files Ge_d_GW and Si_GW. The start is the lowest state of this charge in an earlier search of many sites, shapes and spins, in r²SCAN and HSE06. Its relaxation is in the meta-GGA r²SCAN, as a closed shell. That state's bonds, charges and core levels are used to choose at most three atoms, within 5.5 Å of the defect. On that structure, r²SCAN, the screened hybrid HSE06 and the GGA PBEsol give each one's binding energy as the difference of two total energies (ΔSCF), without and with a whole core hole. Its electron leaves the cell, the valence electrons relax, and the atoms and the other core electrons are held. The hole has no spin, and there is no spin–orbit coupling. Such an energy holds a constant of the PAW file, so only its shift is given, from a reference in the same supercell. Our own code aligns each cell with the perfect one by its far atoms' core levels, and takes out the potential of a charged defect's images, as Kumagai and Oba's point charges (Phys. Rev. B 89, 195205) in the crystal's calculated static permittivity. The warm-ups start from neutral atoms' density, which in a charged cell draws a harmless warning from VASP's mixer (BRMIX).", "definitions": "A positive shift is to a higher binding energy. It's that between two peaks of one sample, with one Fermi level, in the limit of few defects. A defect that moves the Fermi level also moves all the peaks together, which isn't counted. A charged defect's own potential is counted, with no screening by free carriers or by a nearby defect of the other sign. The initial-state part is from the Kohn–Sham core level in the ground state, and the screening part is the rest, which is negative where the electrons screen the hole better than at the reference. The final state is the one that an SCF with a closed shell reached, and there are no satellites, widths or intensities. Few atoms lie beside a dilute defect, so a shift doesn't show that its peak could be seen. A small v is a vacancy.", "lab_check": "This method missed its lab check, whose mark was a mean miss of 25%. On 36 shifts of a host's atom with one or two known bonds changed, r²SCAN's mean miss was 0.63 eV, or 56% of the measured shifts' mean size (59% in HSE06 and 52% in PBEsol). Of the 34 that were measured at 0.3 eV or more, it gave 33 the right sign and 1 almost no shift, but it gave the smaller shift of Si–H in silicon the wrong sign. All are lines of O, C, Si, Ge or As, so no metal's line was checked, and none was measured at a lone defect in a bulk crystal. They are of the same bond at a surface, at an interface or in a film, where its strain, screening and charge differ. Our shift was too large in 13 of the 14 where our defect was charged (mostly O–H), and too small in 15 of the 22 where it was neutral. On 6 shifts between two forms of a guest, mostly in heavily doped or implanted samples, r²SCAN's mean miss was 2.55 eV (89%), with every sign right. Most of that miss is from two shifts in SiO₂ between forms of opposite charge, which it made about 2.5 times too large.", "known_error": "In our tests in r²SCAN, a cell about twice as large moved 35 shifts at 16 charged defects by a mean 0.02 eV (1.5% of their mean size) and at most 0.08, and 12 shifts at 6 neutral ones by a mean 0.04 eV (6%) and at most 0.15, at a deep defect in silicon. A cutoff of 600 eV with harder PAW files for the light elements moved 20 shifts by a mean 0.01 eV (0.7%). Like atoms' core levels in the perfect cells differ by up to 0.04 eV, and mostly by under 0.01, so a shift of under 0.1 eV means little. Searching 47 defects again, with three times the random moves, found a state that was over 0.1 eV lower at 5 of their 154 stable charges (3%), all in oxides.", "notes": ["With one k-point, atoms that should be alike beside a deep defect in silicon can differ in their places and shifts, and the most shifted of them is the one given. ", "In our tests on a few gas molecules, the frozen core of this PAW file for Si made Si 2p shifts about 10% larger than all-electron ΔSCF's in PySCF with bonds to F or Cl, and about 20% with bonds to O."], "lines": [{"line": "Ge 2p", "atom": "Ge1", "which": "the defect's own Ge", "neighbours_in_r²SCAN": "10 Si at 2.50 to 2.79 Å", "against": "the line of Ge_Si(0) in the same crystal", "shift_eV": {"r²SCAN": 1.71, "HSE06": 1.88, "PBEsol": 1.55}, "agreement_between_methods": "The three methods agree on the sign. They span 0.33 eV, or 19% of their mean size.", "parts_in_r²SCAN_eV": {"initial_state": 1.72, "screening": -0.01}, "alignment_and_images_included_in_r²SCAN_eV": 0.47, "reference_sites_in_r²SCAN": [{"neighbours": "4 Si at 2.39 to 2.40 Å"}]}, {"line": "Si 2p", "atom": "Si5", "which": "the Si whose bonds the defect changes most, or one of several such, which is on or near a site of its own, 2.5 Å from the nearest part of the defect", "neighbours_in_r²SCAN": "4 Si at 2.35 to 2.45 Å and 1 Ge at 2.50 Å", "against": "the line of Si in the perfect crystal", "shift_eV": {"r²SCAN": 1.04, "HSE06": 1.06, "PBEsol": 0.97}, "agreement_between_methods": "The three methods agree on the sign. They span 0.09 eV, or 9% of their mean size.", "parts_in_r²SCAN_eV": {"initial_state": 1.17, "screening": -0.13}, "alignment_and_images_included_in_r²SCAN_eV": 0.45, "reference_sites_in_r²SCAN": [{"neighbours": "4 Si at 2.36 Å"}]}], "structure_in_r²SCAN": {"shape": "One Ge lies between the sites, with 10 Si at 2.50 to 2.79 Å.", "largest_force_eV_per_Å": 0.03, "triplet_above_the_closed_shell_at_this_structure_and_k_point_eV": 1.02, "nearest_and_most_shifted_atoms": {"columns": "atom, x, y and z (Å from the defect's middle), and initial-state shift (eV; Ge 2p and Si 2p) from its own site in the perfect crystal, or for one of the defect's own atoms from its reference", "rows": ["Ge1 0.000 0.000 0.000 +1.72", "Si2 1.441 -1.443 1.443 +1.15", "Si3 -1.443 -1.444 -1.440 +1.16", "Si4 -1.443 1.441 1.444 +1.15", "Si5 1.445 1.444 -1.445 +1.17", "Si6 0.000 2.791 0.001 +0.97", "Si7 -0.001 -0.001 -2.791 +0.97", "Si8 2.792 -0.001 0.001 +0.97", "Si9 -2.793 -0.002 0.002 +0.96", "Si10 -0.001 -0.001 2.794 +0.96", "Si11 -0.001 -2.794 0.002 +0.96", "Si12 -1.383 1.380 -4.105 +0.54", "Si13 -1.383 4.106 -1.379 +0.54", "Si14 1.381 -1.384 -4.106 +0.54", "Si15 1.380 4.106 1.384 +0.54", "Si16 4.107 -1.384 -1.380 +0.54"]}, "references": {"Ge_Si(0)": "One Ge lies on a 4-fold site of Si, with 4 Si at 2.39 to 2.40 Å."}, "primitive_cell_Å": ["0.0000 2.7221 -2.7221", "-2.7221 -2.7221 0.0000", "0.0000 2.7221 2.7221"], "supercell_matrix": [[-3, -6, -3], [-3, 0, 3], [-3, 0, -3]], "nearest_image_Å": 16.3}, "run_times": ["r²SCAN relaxation in VASP, with core levels and a triplet's single point, 2 runs (216 to 217 atoms): 964 to 1,030 s each on 16 vCPUs (AMD EPYC).", "r²SCAN relaxation of the perfect cell in VASP, with core levels (216 atoms): 643 s on 16 vCPUs (AMD EPYC).", "r²SCAN single point in VASP, and its Bader charges in critic2 (216 atoms): 1,472 s on 16 vCPUs (AMD EPYC).", "r²SCAN single points without a core hole and with each, in VASP, from a semilocal warm-up, 3 runs (216 to 217 atoms): 648 to 1,179 s each on 16 vCPUs (Intel Xeon).", "HSE06 single point without a core hole, in VASP, from a semilocal warm-up, 3 runs (216 to 217 atoms): 1,165 to 1,861 s each on 16 vCPUs (AMD EPYC, Intel Xeon).", "HSE06 single point with a core hole, in VASP, from a semilocal warm-up, 4 runs (216 to 217 atoms): 1,073 to 1,923 s each on 16 vCPUs (AMD EPYC, Intel Xeon).", "PBEsol single points without a core hole and with each, in VASP, from a semilocal warm-up, 3 runs (216 to 217 atoms): 422 to 758 s each on 16 vCPUs (AMD EPYC).", "PBEsol single point without a core hole, in VASP, from a semilocal warm-up (216 atoms): 143 s on 16 vCPUs (Intel Xeon)."]}